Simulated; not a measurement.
{"formula": "C12H16Br2MnN8", "space_group": "C2/c", "property": "magnetic ground state among collinear orders", "method": {"name": "r²SCAN+rVV10", "program": "dft", "known_error": "On insulators without a U in our tests, it told rightly whether a magnet has a net moment or is an antiferromagnet in 124 of 135, missed measured ordered moments by 0.4 μB on average, and gave an order to 9 of 22 that really have none. Its competing phases and elements may have used any of our builds. Put on one zero, their energies agreed within 0.13 meV per atom in nine of ten, but about one magnetic run in fifty ended in another state."}, "notes": ["The moments are spins alone, and a site's is that within a sphere whose radius is about 0.4 of its atom's shortest bond.", "Without a U, the gap in r²SCAN+rVV10 of a compound with moments on an open d shell can be several times too narrow."], "caution": "Some of these results are doubtful; see the notes after them.", "structure": {"cell": {"a": 14.191, "b": 9.292, "c": 14.403, "beta": 119.65}, "sites": [["Mn", "4a", 0, 0, 0], ["C", "8f", 0.0463, 0.323, 0.4392], ["C", "8f", 0.0981, 0.3911, 0.3901], ["C", "8f", 0.1463, 0.2808, 0.364], ["C", "8f", 0.178, 0.445, 0.7082], ["C", "8f", 0.2289, 0.46, 0.1733], ["C", "8f", 0.2462, 0.081, 0.1845], ["N", "8f", 0.0613, 0.1807, 0.4433], ["N", "8f", 0.1222, 0.1581, 0.397], ["N", "8f", 0.1549, 0.0074, 0.1552], ["N", "8f", 0.1718, 0.0654, 0.7428], ["H", "8f", -0.0017, 0.3676, 0.4713], ["H", "8f", 0.0989, 0.5045, 0.3746], ["H", "8f", 0.0976, 0.4005, 0.6632], ["H", "8f", 0.1108, 0.1272, 0.7392], ["H", "8f", 0.1425, 0.0551, 0.3914], ["H", "8f", 0.1948, 0.2801, 0.3254], ["H", "8f", 0.2029, 0.4087, 0.097], ["H", "8f", 0.2471, 0.3527, 0.8735], ["Br", "8f", 0.081, 0.1902, 0.9128]], "relaxed_in": "r²SCAN+rVV10", "starting_structure": "a measured one from the Crystallography Open Database"}, "values": {"magnetic_order": "ferromagnetic", "kind_of_order_is_decided_in_this_method": false, "net_moment_μB_per_formula_unit": 5.0, "magnetisation_T": 0.14, "site_moments_μB": {"Mn": 4.23, "Br": 0.03}, "list_of_orders": [{"order": "spins opposed in none of the Mn–Mn pairs at 7.20 Å and all at 8.48 Å", "energy_meV_per_magnetic_atom": -0.1}, {"order": "spins opposed in all of the Mn–Mn pairs at 7.20 Å and all at 8.48 Å", "energy_meV_per_magnetic_atom": -0.1}, {"order": "spins opposed in half of the Mn–Mn pairs at 7.20 Å and all at 8.48 Å", "energy_meV_per_magnetic_atom": -0.1}, {"order": "spins opposed in all of the Mn–Mn pairs at 7.20 Å and none at 8.48 Å", "energy_meV_per_magnetic_atom": 0.0}, {"order": "parallel spins", "energy_meV_per_magnetic_atom": 0}]}, "ground_state": {"method": "r²SCAN+rVV10", "program": "dft", "energy_above_hull_meV_per_atom": 218}, "notes_on_the_results": {"notes": ["By their coarse meshes of k-points, the list's energies can be several meV off.", "Its volume ends 6% smaller than in the measured structure from which it began. The calculation leaves out thermal and zero-point expansion.", "The magnetic order is undecided, since the lowest states are too close to rank with confidence. One of them has opposed spins and no net moment, and the values are for another. The spins lie 7.2 Å or more apart and hardly couple, so they would be paramagnetic at all but the lowest temperatures.", "This is the lowest state found from six collinear starts. The list's distances and energies, per Mn, are from rougher runs with fewer k-points, on the structure relaxed from parallel spins. The differences below zero are too small for those runs to tell, and the lowest had no final run. The gap depends on the order: in r²SCAN+rVV10 and on the same k-points, another state, with opposed spins and no net moment, has a gap that is 0.08 eV wider. The list leaves out further states, from 0.0 up."]}}